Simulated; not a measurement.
{"formula": "HfNBr", "space_group": "Pmmn", "property": "lattice thermal conductivity", "of": {"temperature_K": 300}, "method": {"name": "the phonons' Boltzmann equation with three-phonon, four-phonon and isotope scattering, and wave-like tunnelling between branches, on forces from r²SCAN+rVV10", "program": "The DFT code, phono3py 4.13 and FourPhonon 1.3, with our own scripts for the force constants", "known_error": "In our test of r²SCAN+rVV10 near 300 K on 14 crystals of layers or chains, and none of molecules, it was typically a factor of 1.4 from the measured value, and mostly too high."}, "notes": ["The conductivity is a mean over directions, for the perfect lattice as it is at 0 K, whether or not that survives to this temperature.", "The force constants were fitted to the forces in 156 randomly displaced supercells, with Born charges found by perturbation theory with r²SCAN.", "Across weak bonds the value is the least sure: in three layered crystals, other random supercells moved it by 11 to 24%, and the ratio of the best direction to the worst by up to 37%.", "The strongest bonds set the cubic forces' share, which says little of a loosely held atom.", "The carriers' medians are weighted by the heat that each mode carries, and that of the free path needn't be the product of the other two. These medians follow whichever modes still carry the heat, so more scattering can raise them.", "The carriers' speed along a direction is only its part that way, and the figures that name no direction are of the mean.", "Branches are counted from the lowest at each wavevector.", "The phonons' mesh has 1,995 wavevectors, and a listed mode's share of the heat is that of all its equivalent wavevectors together. The modes nearest Γ also stand for the longer waves that the mesh misses, so their shares, and those of the lowest frequencies, depend on the mesh. The four-phonon rates are sampled at random, so the lifetime and share of a mode that is scattered mostly that way can be far off.", "Tunnelling between branches is in the conductivity, and is left out of the shares of the heat and of the medians.", "The grains' walls are taken to scatter every phonon. The values by axis within one grain include tunnelling.", "Wavevectors q are in the reciprocal axes of the conventional cell.", "The values leave out spin–orbit coupling.", "The remaining notes are on the crystal's structure and ground state.", "A real form can lie above another if it is made at high pressure or temperature. DFT can also misrank two forms, as r²SCAN puts rutile above anatase, and hcp Co above bcc.", "The gap in r²SCAN+rVV10 is typically 20 to 30% too narrow, by our tests."], "caution": "Some of these results are doubtful; see the notes after them.", "structure": {"origin_choice": 2, "cell": {"a": 3.558, "b": 4.099, "c": 8.638}, "sites": [["Hf", "2a", 0.25, 0.25, 0.0998], ["N", "2b", 0.25, 0.75, 0.0354], ["Br", "2b", 0.25, 0.75, 0.6605]], "relaxed_in": "r²SCAN+rVV10", "starting_structure": "a measured one from the Crystallography Open Database"}, "values": {"conductivity_W_per_m_K": 9.3, "conductivity_by_axis_W_per_m_K": {"a": 16, "b": 12, "c": 0.87}, "isotopically_pure_conductivity_W_per_m_K": 9.4, "conductivity_in_100_nm_grains_W_per_m_K": 6.3, "conductivity_by_axis_within_one_100_nm_grain_W_per_m_K": {"a": 11, "b": 7.8, "c": 0.5}, "frequency_below_which_heat_is_carried_in_100_nm_grains_cm-1": {"50%": 104, "90%": 491}, "percent_of_heat_by_the_lowest_three_branches_in_100_nm_grains": 34, "lattice_thermal_diffusivity_mm2_per_s": 5.7, "isochoric_heat_capacity_MJ_per_m3_K": 1.63, "heat_carriers": {"median_free_path_nm": 20, "median_speed_km_per_s": 2.4, "median_lifetime_ps": 11, "percent_of_heat_capacity_that_carries_half_the_heat": 4.9}, "heat_carriers_along_the_best_direction": {"median_speed_km_per_s": 2.1, "median_lifetime_ps": 10, "percent_of_heat_capacity_that_carries_half_the_heat": 3.5}, "heat_carriers_along_the_worst_direction": {"median_speed_km_per_s": 1.2, "median_lifetime_ps": 58, "percent_of_heat_capacity_that_carries_half_the_heat": 0.12}, "frequency_below_which_heat_is_carried_cm-1": {"50%": 79, "90%": 448}, "percent_of_heat_by_frequency_cm-1": {"0 to 100": 62, "100 to 200": 22, "200 to 300": 3, "300 to 400": 0, "400 to 500": 7, "500 to 600": 4, "over 600": 3}, "percent_of_heat_by_branch": {"1": 9, "2": 19, "3": 22, "4": 9, "5": 10, "6": 3, "7 to 18": 28}, "modes_that_carry_the_most_heat": [{"branch": 2, "at": "q = (0, 1/15, 0)", "equivalent_wavevectors": 2, "frequency_cm-1": 18, "speed_km_per_s": 3.3, "lifetime_ps": 380, "percent_of_heat": 2.9}, {"branch": 2, "at": "q = (1/19, 0, 0)", "equivalent_wavevectors": 2, "frequency_cm-1": 17, "speed_km_per_s": 3.2, "lifetime_ps": 420, "percent_of_heat": 2.6}, {"branch": 3, "at": "q = (1/19, 0, 1/7)", "equivalent_wavevectors": 4, "frequency_cm-1": 27, "speed_km_per_s": 4.8, "lifetime_ps": 82, "percent_of_heat": 2.2}, {"branch": 3, "at": "q = (1/19, 0, 0)", "equivalent_wavevectors": 2, "frequency_cm-1": 25, "speed_km_per_s": 5.1, "lifetime_ps": 130, "percent_of_heat": 2.1}, {"branch": 2, "at": "q = (0, 1/15, 1/7)", "equivalent_wavevectors": 4, "frequency_cm-1": 20, "speed_km_per_s": 3.1, "lifetime_ps": 170, "percent_of_heat": 1.9}, {"branch": 2, "at": "q = (1/19, 0, 1/7)", "equivalent_wavevectors": 4, "frequency_cm-1": 18, "speed_km_per_s": 3.0, "lifetime_ps": 140, "percent_of_heat": 1.5}, {"branch": 3, "at": "q = (1/19, 1/15, 1/7)", "equivalent_wavevectors": 8, "frequency_cm-1": 38, "speed_km_per_s": 4.1, "lifetime_ps": 32, "percent_of_heat": 1.1}, {"branch": 3, "at": "q = (0, 1/15, 1/7)", "equivalent_wavevectors": 4, "frequency_cm-1": 27, "speed_km_per_s": 3.9, "lifetime_ps": 56, "percent_of_heat": 1.0}], "heat_capacity_weighted_anharmonic_linewidth_percent_of_frequency": 1.4, "cubic_forces_at_classical_thermal_displacements_percent_of_harmonic": 13, "four_phonon_percent_of_heat_carrying_phonons_scattering": 17, "tunnelling_percent_of_conductivity": 1}, "ground_state": {"method": "r²SCAN+rVV10", "program": "dft", "energy_above_hull_meV_per_atom": 22, "magnetic_order": "none"}, "notes_on_the_results": {"notes": ["The conductivity would be 37% higher without four-phonon scattering, and 4% lower in the relaxation-time approximation. The rise without four-phonon scattering is more than those collisions' share suggests, partly since it rests on modes with little other scattering, which are sampled coarsely.", "Our own correction for the longest sound waves, which phono3py's mesh samples poorly, gives 8% of the conductivity.", "By the fitted force constants, the lowest optical mode at Γ is 58 cm⁻¹, moving the atoms mostly along b, with 71% of its kinetic energy on Br and 28% on Hf; and the lowest mode of the waves that double the cell, at q = (0, 0, 1/2), is 18 cm⁻¹, moving the atoms mostly along b, with 75% of its kinetic energy on Hf and 19% on Br. Under 40 cm⁻¹ the fit can be off by tens of cm⁻¹, and can hide a weak instability. A mode can be low because its atoms are heavy, so these shares needn't show which atom is held most loosely.", "A separate calculation of its harmonic spectrum, by frozen waves, found no imaginary mode at its own wavevectors.", "The remaining notes are on the crystal's structure and ground state.", "The crystal lies 22 meV per atom above another structure of this formula, one from the Materials Project in space group R-3m."]}, "run_times": {"this_property": ["Drawing of randomly displaced supercells: 1 s on 4 vCPUs (AMD EPYC).", "r²SCAN+rVV10 single point, 158 runs: from 8 s (18 atoms, 8 k-points) to 29 s (30 atoms, 8 k-points) on 4 vCPUs (AMD EPYC), summing to 47 min.", "r²SCAN+rVV10 single point, 2 runs (30 atoms, 10 k-points): 9 to 12 s each on 16 vCPUs (AMD EPYC).", "r²SCAN DFPT permittivity and Born charges with their ground state (6 atoms, 120 k-points, further k-points of its own for the field's response): 57 s on 4 vCPUs (AMD EPYC).", "phono3py and FourPhonon, phonon Boltzmann transport with three-phonon scattering and randomly sampled four-phonon processes, after a fit of force constants to given forces (6 atoms, 1,995 three-phonon q-points): 4.9 min on 16 vCPUs (AMD EPYC).", "Together these used 4.6 vCPU-hours."]}}